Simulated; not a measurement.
{"formula": "Tl4UO2(CO3)3", "space_group": "C2/c", "property": "electric field gradients and quadrupole couplings", "method": {"name": "r²SCAN", "program": "dft", "known_error": "In our tests on 74 crystals, 83 quadrupole couplings of various elements lay typically 10% from the measured ones, and within 25% four times in five, though small ones can be far off."}, "notes": ["The gradients are for atoms at rest. Vzz is the tensor's principal value of largest size. A coupling is the size of eQVzz/h, for the isotope's tabulated quadrupole moment Q (Stone, IAEA, INDC(NDS)-0833, 2021). A site's number counts its element's sites in the structure's order. The gradients are calculated with harder PAW data than usual, which can change the gradients at elements other than U by about a tenth.", "Spin–orbit coupling is left out, which can move the gradients at and beside Tl and U. In our tests it moved some heavy elements' by next to nothing, and Bi's in Bi₂Se₃ by over half.", "The remaining notes are on the crystal's structure and ground state.", "Where empty 5f levels set the gap, that in r²SCAN can be far narrower than a hybrid functional's, and we haven't tested it against measurement.", "With spin–orbit coupling a gap in r²SCAN is usually too narrow, so it needn't be nearer the real one than the gap without."], "caution": "Some of these results are doubtful; see the notes after them.", "values": {"sites": {"Tl1": {"Vzz_1e21_V_per_m2": -7.76, "asymmetry": 0.36}, "Tl2": {"Vzz_1e21_V_per_m2": 8.93, "asymmetry": 0.3}, "U": {"Vzz_1e21_V_per_m2": 92.3, "asymmetry": 0.04, "Vzz_axis": "towards a neighbouring O"}, "C1": {"Vzz_1e21_V_per_m2": 3.82, "asymmetry": 0.31}, "C2": {"Vzz_1e21_V_per_m2": 3.78, "asymmetry": 0.35}, "O1": {"Vzz_1e21_V_per_m2": -10.7, "asymmetry": 0.88, "isotope": "17O", "quadrupole_coupling_size_MHz": 6.65, "highest_NQR_line_MHz": 1.79}, "O2": {"Vzz_1e21_V_per_m2": 9.96, "asymmetry": 0.51, "isotope": "17O", "quadrupole_coupling_size_MHz": 6.17, "highest_NQR_line_MHz": 1.77}, "O3": {"Vzz_1e21_V_per_m2": 10.1, "asymmetry": 0.55, "isotope": "17O", "quadrupole_coupling_size_MHz": 6.25, "highest_NQR_line_MHz": 1.78}, "O4": {"Vzz_1e21_V_per_m2": 10.1, "asymmetry": 0.57, "isotope": "17O", "quadrupole_coupling_size_MHz": 6.25, "highest_NQR_line_MHz": 1.77}, "O5": {"Vzz_1e21_V_per_m2": 1.36, "asymmetry": 0.08, "isotope": "17O", "quadrupole_coupling_size_MHz": 0.839, "highest_NQR_line_MHz": 0.251}, "O6": {"Vzz_1e21_V_per_m2": -10.5, "asymmetry": 0.89, "isotope": "17O", "quadrupole_coupling_size_MHz": 6.47, "highest_NQR_line_MHz": 1.74}}}, "structure": {"cell": {"a": 10.664, "b": 9.326, "c": 12.815, "beta": 95.22}, "sites": [["Tl", "8f", 0.1058, 0.1833, 0.0497], ["Tl", "8f", 0.1834, 0.3482, 0.3518], ["U", "4e", 0, 0.6957, 0.25], ["C", "4e", 0, 0.0029, 0.25], ["C", "8f", 0.1123, 0.4619, 0.5881], ["O", "4e", 0, 0.1378, 0.25], ["O", "8f", 0.0448, 0.0729, 0.6764], ["O", "8f", 0.0618, 0.4749, 0.1648], ["O", "8f", 0.0964, 0.3232, 0.5847], ["O", "8f", 0.1564, 0.3048, 0.8193], ["O", "8f", 0.1713, 0.4711, 0.0234]], "relaxed_in": "r²SCAN", "starting_structure": "a calculated one from the Materials Project"}, "ground_state": {"method": "r²SCAN", "program": "dft", "energy_above_hull_meV_per_atom": 0, "magnetic_order": "none"}, "notes_on_the_results": {"notes": ["Where the asymmetry is near 1, Vzz's sign and axis say little.", "The remaining notes are on the crystal's structure and ground state.", "The ground state's band edges weren't searched for again with spin–orbit coupling, so its gap with that may be too wide."]}, "run_times": {"this_property": ["r²SCAN single point with electric field gradients (38 atoms, 72 k-points, 800 eV cutoff): 71 s on 16 vCPUs (AMD EPYC)."]}}